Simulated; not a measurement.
{"formula": "TaMo3", "space_group": "Imma", "property": "electric field gradients and quadrupole couplings", "method": {"name": "r²SCAN", "program": "dft", "known_error": "In our tests on 74 crystals, 83 quadrupole couplings of various elements lay typically 10% from the measured ones, and within 25% four times in five, though small ones can be far off."}, "notes": ["The gradients are for atoms at rest. Vzz is the tensor's principal value of largest size. A coupling is the size of eQVzz/h, for the isotope's tabulated quadrupole moment Q (Stone, IAEA, INDC(NDS)-0833, 2021). A site's number counts its element's sites in the structure's order.", "Spin–orbit coupling is left out, which can move the gradients at and beside Ta. In our tests it moved some heavy elements' by next to nothing, and Bi's in Bi₂Se₃ by over half."], "caution": "Some of these results are doubtful; see the notes after them.", "values": {"sites": {"Ta": {"Vzz_1e21_V_per_m2": 2.01, "asymmetry": 0.44, "isotope": "181Ta", "quadrupole_coupling_size_MHz": 154, "highest_NQR_line_MHz": 32.3}, "Mo1": {"Vzz_1e21_V_per_m2": -0.46, "asymmetry": 0.87, "Vzz_axis": "along b", "isotope": "95Mo", "quadrupole_coupling_size_MHz": 0.242, "highest_NQR_line_MHz": 0.065}, "Mo2": {"Vzz_1e21_V_per_m2": -1.08, "asymmetry": 0.57, "Vzz_axis": "along a", "isotope": "95Mo", "quadrupole_coupling_size_MHz": 0.577, "highest_NQR_line_MHz": 0.164}, "Mo3": {"Vzz_1e21_V_per_m2": 1.14, "asymmetry": 0.21, "Vzz_axis": "along a", "isotope": "95Mo", "quadrupole_coupling_size_MHz": 0.608, "highest_NQR_line_MHz": 0.181}}}, "structure": {"cell": {"a": 3.18, "b": 4.5, "c": 18.056}, "sites": [["Ta", "4e", 0, 0.25, 0.0626], ["Mo", "4e", 0, 0.25, 0.3093], ["Mo", "4e", 0, 0.25, 0.5658], ["Mo", "4e", 0, 0.25, 0.8126]], "relaxed_in": "r²SCAN", "starting_structure": "a calculated one from the Alexandria database"}, "ground_state": {"method": "r²SCAN", "program": "dft", "energy_above_hull_meV_per_atom": 1, "magnetic_order": "none"}, "notes_on_the_results": {"notes": ["At Mo1, a coarser mesh of k-points changes the gradient by 10%.", "At Mo2, a coarser mesh of k-points changes the gradient by 16%.", "At Mo3, a coarser mesh of k-points changes the gradient by 7%.", "By Löwdin's projections, Mo1's d orbitals hold 5.27 electrons, and dxy + dx²−y² − (dxz + dyz)/2 − dz² is +0.05, with z along the axis of Vzz; Mo2's d orbitals hold 5.37 electrons, and dxy + dx²−y² − (dxz + dyz)/2 − dz² is 0.00, with z along the axis of Vzz; Mo3's d orbitals hold 5.21 electrons, and dxy + dx²−y² − (dxz + dyz)/2 − dz² is +0.01, with z along the axis of Vzz. These counts move charge from anions to cations, so they compare only between sites with like neighbours, and to about 0.03 electron. A positive imbalance makes Vzz more positive, but uneven p orbitals, which aren't counted, often outweigh it.", "At Ta, a coarser mesh of k-points may change the gradient by up to a quarter, or by 0.04 × 10²¹ V/m² where it is small.", "Where the asymmetry is near 1, Vzz's sign and axis say little."]}, "run_times": {"this_property": ["r²SCAN single point with electric field gradients, 2 runs (8 atoms): 12 s (1,620 k-points) and 23 s (3,240 k-points) on 16 vCPUs.", "r²SCAN single point (8 atoms, 640 k-points): 42 s on 4 vCPUs (Intel Xeon).", "Together these used 12 vCPU-minutes."]}}